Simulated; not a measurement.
{"formula": "TaNb3N", "space_group": "P2/m", "property": "plasma frequency and Fermi velocity", "method": {"name": "r²SCAN", "program": "The DFT code and BoltzTraP2 26.3.1", "known_error": "In our tests on 28 metals, its plasma frequencies missed the measured ones by 13% in the median and were mostly too high, most of all in the magnets Fe and FeSn, at 1.7 and 2.6 times the measured."}, "notes": ["BoltzTraP2 interpolated the bands from 1956 irreducible k-points. The sums over the Fermi surface are at 300 K, without spin–orbit coupling. The plasma frequency is Drude's, unscreened. All electrons are taken to have one mean free path λ, which isn't calculated. Correlations that make electrons heavier are left out."], "structure": {"cell": {"a": 2.983, "b": 4.602, "c": 5.833, "beta": 103.13}, "sites": [["Ta", "1a", 0, 0, 0], ["Nb", "1c", 0, 0, 0.5], ["Nb", "2n", 0.396, 0.5, 0.2369], ["N", "1f", 0, 0.5, 0.5]], "relaxed_in": "r²SCAN", "starting_structure": "a calculated one from the Alexandria database"}, "values": {"plasma_frequency_eV": 3.94, "rms_fermi_velocity_1e5_m_per_s": 4.21, "resistivity_times_mean_free_path_1e-16_ohm_m2": 14.4, "lowest_plasma_frequency_eV": 3.76, "highest_plasma_frequency_eV": 4.1, "resistivity_times_mean_free_path_along_best_axis_1e-16_ohm_m2": 13.2, "resistivity_times_mean_free_path_along_worst_axis_1e-16_ohm_m2": 16.4}, "ground_state": {"method": "r²SCAN", "program": "dft", "energy_above_hull_meV_per_atom": 40, "magnetic_order": "none"}, "notes_on_the_results": {"notes": ["The plasma frequency is 4.10 eV at 2° from the normal to the bc plane, 3.94 along b and 3.76 at 2° from c, with a root mean square of 3.94. On their own k-mesh, these sums have 0.52 states per eV and atom at the Fermi level.", "The resistivity times λ is 13.2 × 10⁻¹⁶ Ω m² along b, 14.0 at 6° from the normal to the bc plane and 16.4 at 6° from c, with a harmonic mean of 14.4."]}, "run_times": {"this_property": ["r²SCAN single point with band energies, 3 runs (5 atoms, 588 k-points): from 26 s (bands at 276 k-points) to 30 s (bands at 320 k-points) on 4 vCPUs (Intel Xeon), summing to 84 s.", "r²SCAN single point with band energies, 2 runs (5 atoms, 588 k-points): 9 s (bands at 1,956 k-points) and 10 s (bands at 734 k-points) on 16 vCPUs.", "BoltzTraP2, band interpolation and Boltzmann transport, 3 runs (5 atoms, 5 bands): from 6 s (276 irreducible k-points) to 21 s (1,956 irreducible k-points) on 4 vCPUs (AMD EPYC), summing to 35 s.", "Together these used 13 vCPU-minutes."]}}